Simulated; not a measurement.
{"formula": "TiS3", "space_group": "P2_1/m", "property": "relaxed structure and ground state", "method": {"name": "MS2", "program": "VASP 6.6.1", "in_general": "The crystal is relaxed with density functional theory in VASP, a plane-wave PAW code, using MS2, a meta-GGA functional, with spin. DFT starts from a learned potential's guess (PET-MAD or PET-OMat) where that lies near the starting structure, and from the starting structure too where the guess goes far. A few collinear magnetic orders are tried wherever a moment survives, and the relaxation keeps the starting symmetry unless such an order lowers it. All this is at 0 K, for perfectly ordered crystals, without zero-point energy, spin–orbit coupling, a Hubbard U or long-range dispersion forces. VASP gives the energies, forces and stresses, and our own optimiser moves the atoms and the cell, with the stress corrected for the finite cutoff. In our tests, runs on one structure settled in states up to 0.17 eV per atom apart, and volumes were up to 8% too small."}, "structure": {"cell": {"a": 5.02, "b": 3.406, "c": 9.154, "beta": 97.29}, "sites": [["Ti", "2e", 0.216, 0.25, 0.3527], ["S", "2e", 0.0255, 0.25, 0.8123], ["S", "2e", 0.6186, 0.25, 0.8119], ["S", "2e", 0.739, 0.25, 0.4524]], "relaxed_in": "MS2", "starting_structure": "a measured one from the Crystallography Open Database", "before_relaxation": {"space_group": "P2_1/m", "cell": {"a": 4.948, "b": 3.379, "c": 8.748, "beta": 97.62}, "sites": [["Ti", "2e", 0.2128, 0.25, 0.349], ["S", "2e", 0.0386, 0.25, 0.8236], ["S", "2e", 0.6117, 0.25, 0.827], ["S", "2e", 0.7399, 0.25, 0.4486]]}}, "values": {"volume_Å3_per_atom": 19.41, "density_g_per_cm3": 3.08, "formation_energy_eV_per_atom": -1.085, "band_gap_eV": 0.51, "least_direct_gap_eV": 0.51, "magnetic_order": "none"}, "measured": ["Measured at 293 K: a = 4.948 Å, b = 3.379 Å, c = 8.748 Å and β = 97.62° (Lipatov et al., Nanoscale, 2015; COD 1520546). The relaxed volume is 7.1% larger. In the measured cell, the relaxed fractional coordinates put every atom within 0.15 Å of its measured place. One S atom's nearest S in the measured crystal lies at 2.12 Å, and in the relaxed one those two lie 2.04 Å apart. Either the calculation or the measurement may be at fault, since published coordinates are often much less sure than the cell."], "notes_on_the_results": {"notes": ["Relaxed TiS₃: space group P2_1/m, 8 atoms in the primitive cell, 19.41 Å³ per atom, 3.08 g/cm³", "Neighbours: Ti has 8 S (2 at 2.46, 4 at 2.49 and 2 at 2.67 Å). S1 has 1 S at 2.04 Å and 2 Ti at 2.49 Å. S2 has 1 S at 2.04 Å and 2 Ti at 2.49 Å. S3 has 4 Ti (2 at 2.46 and 2 at 2.67 Å). The shortest Ti–Ti distance is 3.41 Å.", "The strongest bonds, judged by their lengths, form layers, and the shortest contact between those is S–S at 3.87 Å.", "Formation energy: −1.085 eV per atom, from hcp Ti (space group P6_3/mmc) and orthorhombic S₈ (space group Fddd).", "Magnetism: no moments. No lower state came from starting with parallel or opposed spins.", "Band gap (MS2): 0.51 eV, direct, at the zone-boundary point k = (0, 0, 0.5). The valence bands are as high at Γ, to within 0.01 eV. Here k is in the reciprocal axes of the conventional cell."]}, "run_times": {"this_calculation": ["VASP, MS2 single point, 4 runs (8 atoms): from 54 s (60 k-points, light settings) to 1.9 min (144 k-points) on 4 vCPUs (AMD EPYC), summing to 5.5 min.", "The learned potential PET-OMat, finite-difference Hessian to precondition DFT's relaxation, 2 runs (8 atoms): 11 to 13 s each on 4 vCPUs (AMD EPYC).", "VASP, MS2 relaxation, 2 runs (8 atoms): 2.3 min (72 k-points, 4 steps) and 4.0 min (140 k-points, 3 steps) on 16 vCPUs.", "VASP, MS2 single point with band energies (8 atoms, 140 k-points, bands at 276 k-points): 5.2 min on 16 vCPUs (AMD EPYC).", "Together these used 3.4 vCPU-hours."]}}